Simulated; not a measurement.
{"material": "In on In₂AsP(110)", "family": "semiconductors under one contact", "design": {"semiconductor": "In2AsP", "face": "(110)", "contact": "In"}, "name": "In on In₂AsP(110)", "semiconductor": "In2AsP", "semiconductor_face": "(110)", "contact": "In", "contact_structure": "body-centred tetragonal", "contact_space_group": "I4/mmm", "spin": "none, so any magnetic order is left out", "terminating_element": null, "segregated_element": null, "method": "Periodic cells of alternating semiconductor and contact, each with two interfaces and its own orientation of the contact, which takes the strain. The learned potential PET-MAD chose each cell's endings and arrangement. Our DFT code then relaxed all but the semiconductor's middle in r²SCAN (PAW, 480 eV). A barrier joins r²SCAN's Fermi level to the bulk's HSE06 band edges through the electrostatic potential in that middle, with spin–orbit coupling in the valence edge. It and the interface energy are means of the cell's two interfaces. The interface energy is against the bulk semiconductor and the strained contact, whose strain energy is the learned potential's, at the chemical potentials given, which are in the middle of any range that is left free, and against the pure element for any added atoms. That with no reservoir has each cell at the potentials that favour it least, of those that the two crystals allow with the difference between the two mixed elements held as given. A relaxation has settled once its forces are under 0.12 eV/Å and the next step promises under 0.03 eV, or once they are under 0.35 eV/Å and two steps have gained under 0.03 eV.", "check_against_measurements": {"summary": "The calculated electron barriers were compared with 84 published values, for cleanly laid metals and a few silicides on 16 semiconductors, and their difference between two semiconductors under one contact was 0.42 eV off (root mean square), or 0.38 eV without two partly finished cases. Diamond, SiC, GaN and ZnO were then set aside, as their barriers had been 0.6 to 1.2 eV off in separate checks of changing the contact, and on the other eleven it was 0.30 eV off, against 0.58 eV for predicting none, with barriers that were 0.16 eV too low on average, and nearly 0.4 eV on ZnS, ZnTe and CdTe. The difference between two contacts on one III–V crystal was worse than predicting none, and so was that between two nitrides or other such compounds on Si or Ge. On Ge, counting a later comparison, six of the seven contacts that were calculated under 0.35 eV measure 0.49 to 0.60. The ordered alloys, InAs, GaSb, AlSb, AlP, BP, BAs, BeTe, CdSe, the polar faces of CdS, compound contacts on any of these but Si and Ge, hole barriers, interface energies and the effect of changing the face are unchecked.", "properties": {"electron barrier": {"bar": "missed, with an error in a change of 0.42 eV, against a bar of 0.40 and 1.50 for predicting no change, once two partly finished cases are counted", "least_change_taken_as_resolved": "0.45 eV"}}, "failed": {"a barrier's change between two contacts on one III–V crystal": "an error in a change of 0.22 eV, against a bar of 0.40 and 0.17 for predicting no change", "a barrier's change between two nitrides or other such compounds on Si or Ge": "an error in a change of 0.36 eV, against a bar of 0.40 and 0.26 for predicting no change"}}, "notes": ["arsenic's chemical potential is against its layers as r²SCAN relaxed them, which lie much further apart than in grey arsenic", "every interface is clean and at 0 K; the search lets the outer 3 to 4 Å of each crystal mix, which for a reactive metal can take up most or all of the contact, as that may be only 11 Å thick", "the search is short and can miss the lowest arrangement, and the barriers have no image lowering or band bending", "the k-mesh is shifted to leave out the zone's centre, so states at a band's very edge aren't sampled; a negative barrier means that the Fermi level lies in the band, and its size is rough", "VASP supplied the band edges' small steps from the k-mesh to the true extrema, and the spin–orbit shift", "the two mixed elements' chemical potentials differ as the energies of formation of InAs and InP do, or as nearly as the contact allows", "In₂AsP is an ordered crystal, which stands for the alloy with equal parts"], "caution": "Some of these results are doubtful; see the notes after them.", "electron_barrier_eV": 0.1, "hole_barrier_eV": 0.65, "hse06_band_gap_eV": 0.75, "interface_energy_J_per_m2": 0.4, "interface_energy_with_no_reservoir_J_per_m2": 0.4, "values_are": "means over the cells", "cells_without_a_result": 0, "barrier_standard_error_eV": 0.07, "barrier_standard_error_is": "from the 0.14 eV by which such a contact's cells usually scatter", "chemical_potentials_against_the_elements_eV": {"In": 0.0, "As": -0.76, "P": -0.74}, "cells": [{"contact_face": "(101)", "contact_strains_percent": [-0.5, -3.6], "area_angstrom2": 102.0, "formula": "As28In98P24", "electron_barrier_eV": 0.13, "hole_barrier_eV": 0.62, "interface_energy_J_per_m2": 0.37, "k_mesh": [4, 2, 1], "largest_force_eV_per_angstrom": 0.042, "relaxation_settled": true, "thickest_mixed_layer_angstrom": 0.0, "contact_atoms": 46, "contact_atoms_over_3.6_angstrom_from_the_semiconductors": 32, "structure_from_the_learned_potential": {"lattice_angstrom": [[8.496, 0.0, 0.0], [0.0, 12.002, 0.0], [-1.107, -3.951, 40.609]], "species": ["In", "In", "In", "In", "In", "In", "In", "In", "In", "In", "In", "In", "In", "In", "In", "In", "In", "As", "As", "In", "As", "As", "In", "In", "In", "In", "In", "P", "P", "In", "In", "P", "P", "As", "As", "As", "In", "In", "As", "In", "In", "In", "P", "In", "In", "In", "P", "P", "P", "As", "As", "As", "As", "In", "In", "In", "In", "In", "P", "In", "P", "In", "P", "In", "P", "As", "As", "As", "As", "In", "In", "In", "In", "In", "P", "In", "P", "In", "P", "In", "P", "As", "As", "As", "As", "In", "In", "In", "In", "In", "P", "In", "P", "In", "P", "In", "P", "In", "In", "As", "In", "As", "In", "As", "As", "In", "P", "P", "In", "P", "In", "In", "P", "In", "In", "As", "As", "In", "As", "In", "As", "In", "In", "In", "In", "In", "In", "In", "In", "In", "In", "In", "In", "In", "In", "In", "In", "In", "In", "In", "In", "In", "In", "In", "In", "In", "In", "In", "In", "In"], "cartesian_positions_angstrom": [[5.604, 0.147, -18.765], [8.236, 6.116, -18.194], [4.495, 9.041, -18.364], [2.933, 1.913, -19.338], [-0.876, 9.544, -18.446], [2.074, 11.012, -18.474], [8.132, 2.87, -18.515], [5.497, 4.507, -17.581], [1.832, 7.876, -19.394], [2.249, 4.512, -17.528], [1.847, 1.792, -16.333], [4.017, 11.787, -16.152], [-0.077, 11.497, -16.295], [6.316, 7.6, -16.374], [6.446, 1.705, -16.321], [3.705, 6.433, -15.739], [0.649, 6.656, -15.425], [4.231, 10.366, -13.915], [0.065, 10.449, -13.861], [2.111, 8.741, -13.789], [4.215, 4.638, -13.793], [0.019, 4.634, -13.809], [6.347, 3.095, -13.843], [2.122, 3.045, -13.741], [6.438, 8.866, -13.79], [4.246, 0.023, -11.802], [8.497, 0.073, -11.767], [6.361, 1.526, -11.774], [2.137, 1.499, -11.704], [4.259, 6.056, -11.591], [8.498, 6.044, -11.585], [2.131, 7.483, -11.564], [6.382, 7.503, -11.626], [4.26, 10.546, -9.607], [8.494, 10.552, -9.603], [4.261, 4.463, -9.52], [6.369, 2.903, -9.57], [2.135, 2.923, -9.541], [8.494, 4.448, -9.52], [2.128, 9.015, -9.514], [6.378, 8.994, -9.537], [4.251, 0.046, -7.438], [2.124, 7.511, -7.433], [8.495, 0.047, -7.435], [4.248, 6.056, -7.422], [8.494, 6.051, -7.426], [6.373, 7.511, -7.439], [2.127, 1.485, -7.421], [6.374, 1.489, -7.431], [0.0, 10.502, -5.309], [0.0, 4.501, -5.309], [4.248, 10.502, -5.309], [4.248, 4.501, -5.309], [6.372, 8.954, -5.309], [6.372, 2.953, -5.309], [2.124, 8.954, -5.309], [2.124, 2.953, -5.309], [0.0, 0.047, -3.186], [6.372, 7.501, -3.186], [0.0, 6.048, -3.186], [6.372, 1.5, -3.186], [4.248, 0.047, -3.186], [2.124, 7.501, -3.186], [4.248, 6.048, -3.186], [2.124, 1.5, -3.186], [0.0, 10.502, -1.062], [0.0, 4.501, -1.062], [4.248, 10.502, -1.062], [4.248, 4.501, -1.062], [6.372, 8.954, -1.062], [6.372, 2.953, -1.062], [2.124, 8.954, -1.062], [2.124, 2.953, -1.062], [0.0, 0.047, 1.062], [6.372, 7.501, 1.062], [0.0, 6.048, 1.062], [6.372, 1.5, 1.062], [4.248, 0.047, 1.062], [2.124, 7.501, 1.062], [4.248, 6.048, 1.062], [2.124, 1.5, 1.062], [0.0, 10.502, 3.186], [0.0, 4.501, 3.186], [4.248, 10.502, 3.186], [4.248, 4.501, 3.186], [6.372, 8.954, 3.186], [6.372, 2.953, 3.186], [2.124, 8.954, 3.186], [2.124, 2.953, 3.186], [0.0, 0.047, 5.309], [6.372, 7.501, 5.309], [0.0, 6.048, 5.309], [6.372, 1.5, 5.309], [4.248, 0.047, 5.309], [2.124, 7.501, 5.309], [4.248, 6.048, 5.309], [2.124, 1.5, 5.309], [6.369, 8.998, 7.396], [2.112, 8.988, 7.403], [4.23, 4.474, 7.418], [6.361, 2.946, 7.426], [0.01, 4.46, 7.413], [2.124, 2.91, 7.446], [-0.004, 10.548, 7.47], [4.239, 10.539, 7.479], [4.217, 6.062, 9.496], [6.376, 7.451, 9.437], [2.091, 7.504, 9.5], [8.491, 6.004, 9.522], [6.349, 1.538, 9.594], [8.464, 0.076, 9.627], [4.248, 0.061, 9.647], [2.116, 1.527, 9.637], [6.297, 3.06, 11.656], [2.119, 8.986, 11.58], [4.209, 4.667, 11.722], [8.453, 4.566, 11.743], [2.113, 3.013, 11.776], [8.408, 10.467, 11.729], [6.389, 8.71, 11.656], [4.335, 10.418, 11.744], [4.857, 6.654, 13.393], [7.906, 6.512, 13.486], [-0.483, 11.836, 13.999], [5.894, 1.988, 14.314], [2.034, 7.781, 14.182], [4.565, 11.328, 14.254], [2.302, 1.411, 14.154], [6.324, 4.768, 15.609], [0.934, 5.555, 16.043], [4.513, 9.558, 16.82], [3.889, 6.512, 16.213], [3.472, 3.364, 16.274], [8.624, 2.621, 15.856], [7.061, 7.317, 17.347], [7.447, 10.173, 16.472], [2.717, 12.559, 17.466], [1.838, 10.432, 15.462], [5.87, 0.815, 17.197], [1.066, 6.099, 19.018], [6.495, 4.732, 19.157], [3.424, 3.898, 19.292], [1.602, 9.084, 18.284], [7.223, 8.243, 20.262], [4.109, 7.007, 19.132], [2.361, 1.057, 20.41], [8.015, -0.695, 19.286], [4.564, 10.604, 19.722], [8.458, 2.271, 18.738], [5.452, 1.706, 20.059]]}, "structure_relaxed_in_r2scan": {"lattice_angstrom": [[8.496, 0.0, 0.0], [0.0, 12.002, 0.0], [-0.851, -3.9, 40.696]], "species": ["In", "In", "In", "In", "In", "In", "In", "In", "In", "In", "In", "In", "In", "In", "In", "In", "In", "As", "As", "In", "As", "As", "In", "In", "In", "In", "In", "P", "P", "In", "In", "P", "P", "As", "As", "As", "In", "In", "As", "In", "In", "In", "P", "In", "In", "In", "P", "P", "P", "As", "As", "As", "As", "In", "In", "In", "In", "In", "P", "In", "P", "In", "P", "In", "P", "As", "As", "As", "As", "In", "In", "In", "In", "In", "P", "In", "P", "In", "P", "In", "P", "As", "As", "As", "As", "In", "In", "In", "In", "In", "P", "In", "P", "In", "P", "In", "P", "In", "In", "As", "In", "As", "In", "As", "As", "In", "P", "P", "In", "P", "In", "In", "P", "In", "In", "As", "As", "In", "As", "In", "As", "In", "In", "In", "In", "In", "In", "In", "In", "In", "In", "In", "In", "In", "In", "In", "In", "In", "In", "In", "In", "In", "In", "In", "In", "In", "In", "In", "In", "In"], "cartesian_positions_angstrom": [[5.507, 0.073, -18.769], [8.16, 6.271, -18.313], [4.447, 8.962, -18.246], [2.867, 1.839, -19.403], [-0.906, 9.567, -18.545], [2.096, 11.018, -18.459], [8.174, 2.81, -18.429], [5.495, 4.46, -17.697], [1.918, 7.833, -19.47], [2.139, 4.598, -17.667], [1.891, 1.841, -16.358], [3.995, 11.772, -16.106], [-0.061, 11.53, -16.326], [6.424, 7.631, -16.342], [6.391, 1.703, -16.357], [3.835, 6.265, -15.889], [0.759, 6.68, -15.462], [4.229, 10.334, -13.885], [0.051, 10.497, -13.86], [2.06, 8.776, -13.775], [4.244, 4.635, -13.798], [0.04, 4.64, -13.85], [6.376, 3.085, -13.855], [2.142, 3.038, -13.752], [6.465, 8.875, -13.776], [4.25, 0.022, -11.794], [8.508, 0.092, -11.756], [6.367, 1.529, -11.772], [2.151, 1.511, -11.693], [4.264, 6.067, -11.609], [8.505, 6.019, -11.612], [2.127, 7.478, -11.566], [6.398, 7.496, -11.617], [4.269, 10.537, -9.6], [8.502, 10.548, -9.601], [4.266, 4.476, -9.53], [6.369, 2.906, -9.575], [2.148, 2.93, -9.54], [8.498, 4.445, -9.527], [2.134, 9.006, -9.521], [6.391, 8.987, -9.538], [4.257, 0.043, -7.44], [2.128, 7.507, -7.43], [8.5, 0.045, -7.439], [4.256, 6.054, -7.427], [8.499, 6.045, -7.434], [6.38, 7.508, -7.432], [2.132, 1.487, -7.418], [6.376, 1.491, -7.429], [0.0, 10.502, -5.309], [0.0, 4.501, -5.309], [4.248, 10.502, -5.309], [4.248, 4.501, -5.309], [6.372, 8.954, -5.309], [6.372, 2.953, -5.309], [2.124, 8.954, -5.309], [2.124, 2.953, -5.309], [0.0, 0.047, -3.186], [6.372, 7.501, -3.186], [0.0, 6.048, -3.186], [6.372, 1.5, -3.186], [4.248, 0.047, -3.186], [2.124, 7.501, -3.186], [4.248, 6.048, -3.186], [2.124, 1.5, -3.186], [0.0, 10.502, -1.062], [0.0, 4.501, -1.062], [4.248, 10.502, -1.062], [4.248, 4.501, -1.062], [6.372, 8.954, -1.062], [6.372, 2.953, -1.062], [2.124, 8.954, -1.062], [2.124, 2.953, -1.062], [0.0, 0.047, 1.062], [6.372, 7.501, 1.062], [0.0, 6.048, 1.062], [6.372, 1.5, 1.062], [4.248, 0.047, 1.062], [2.124, 7.501, 1.062], [4.248, 6.048, 1.062], [2.124, 1.5, 1.062], [0.0, 10.502, 3.186], [0.0, 4.501, 3.186], [4.248, 10.502, 3.186], [4.248, 4.501, 3.186], [6.372, 8.954, 3.186], [6.372, 2.953, 3.186], [2.124, 8.954, 3.186], [2.124, 2.953, 3.186], [0.0, 0.047, 5.309], [6.372, 7.501, 5.309], [0.0, 6.048, 5.309], [6.372, 1.5, 5.309], [4.248, 0.047, 5.309], [2.124, 7.501, 5.309], [4.248, 6.048, 5.309], [2.124, 1.5, 5.309], [6.367, 8.994, 7.407], [2.1, 8.994, 7.406], [4.213, 4.473, 7.414], [6.351, 2.952, 7.427], [-0.005, 4.465, 7.409], [2.105, 2.909, 7.453], [-0.014, 10.554, 7.478], [4.232, 10.534, 7.466], [4.198, 6.066, 9.492], [6.365, 7.448, 9.435], [2.068, 7.511, 9.492], [8.48, 6.001, 9.525], [6.333, 1.537, 9.579], [8.44, 0.059, 9.666], [4.229, 0.073, 9.625], [2.089, 1.519, 9.635], [6.28, 3.079, 11.632], [2.065, 8.973, 11.602], [4.184, 4.694, 11.725], [8.458, 4.562, 11.736], [2.112, 3.009, 11.771], [8.352, 10.479, 11.812], [6.333, 8.723, 11.649], [4.28, 10.415, 11.692], [4.847, 6.71, 13.39], [7.869, 6.411, 13.582], [-0.616, 11.903, 14.107], [5.656, 2.073, 14.261], [1.934, 7.796, 14.22], [4.576, 11.321, 14.184], [2.338, 1.495, 14.208], [6.286, 4.814, 15.678], [0.959, 5.537, 16.161], [4.578, 9.667, 16.789], [3.845, 6.684, 16.209], [3.466, 3.535, 16.339], [8.443, 2.489, 15.866], [6.985, 7.276, 17.385], [7.646, 10.152, 16.67], [2.703, 12.676, 17.401], [1.857, 10.567, 15.347], [5.826, 0.793, 17.1], [1.144, 6.23, 19.12], [6.646, 4.6, 19.173], [3.594, 3.773, 19.387], [1.8, 9.223, 18.264], [7.282, 8.223, 20.268], [4.205, 6.899, 19.212], [2.533, 0.943, 20.368], [7.988, -0.711, 19.404], [4.728, 10.48, 19.711], [8.557, 2.22, 18.788], [5.63, 1.487, 20.119]]}}, {"contact_face": "(101)", "contact_strains_percent": [0.7, -1.8], "area_angstrom2": 76.5, "formula": "As21In80P18", "electron_barrier_eV": 0.08, "hole_barrier_eV": 0.67, "interface_energy_J_per_m2": 0.43, "k_mesh": [4, 2, 1], "largest_force_eV_per_angstrom": 0.086, "relaxation_settled": true, "thickest_mixed_layer_angstrom": 0.0, "contact_atoms": 41, "contact_atoms_over_3.6_angstrom_from_the_semiconductors": 26, "structure_from_the_learned_potential": {"lattice_angstrom": [[0.0, 6.001, 0.0], [-12.744, 0.0, 0.0], [0.804, 0.638, 42.658]], "species": ["In", "In", "In", "In", "In", "In", "In", "In", "In", "In", "In", "In", "In", "As", "As", "As", "In", "In", "In", "In", "In", "In", "P", "P", "P", "As", "As", "As", "In", "In", "In", "In", "In", "In", "P", "P", "P", "As", "As", "As", "In", "In", "In", "In", "P", "In", "P", "In", "P", "As", "As", "As", "In", "In", "In", "In", "P", "In", "P", "In", "P", "As", "As", "As", "In", "In", "In", "In", "P", "In", "P", "In", "P", "In", "In", "In", "As", "As", "As", "In", "P", "P", "P", "In", "In", "As", "In", "As", "In", "In", "As", "In", "In", "In", "In", "In", "In", "In", "In", "In", "In", "In", "In", "In", "In", "In", "In", "In", "In", "In", "In", "In", "In", "In", "In", "In", "In", "In", "In"], "cartesian_positions_angstrom": [[-7.655, 5.675, -18.962], [-1.57, 5.638, -18.582], [-9.008, 2.949, -18.379], [-2.844, 2.844, -18.617], [-5.86, 2.875, -18.86], [-12.225, 3.177, -18.431], [-4.675, 5.695, -18.28], [-9.082, 5.342, -16.31], [-12.22, 5.284, -16.308], [-6.969, 1.534, -16.425], [-1.341, 1.7, -16.319], [-10.746, 1.838, -16.178], [-4.137, 0.714, -15.529], [-4.236, 4.599, -13.877], [-8.462, 4.464, -13.865], [-0.002, 4.498, -13.816], [-6.282, 2.91, -13.878], [-2.18, 2.952, -13.782], [-10.611, 2.956, -13.609], [-8.446, 0.051, -11.735], [-0.018, 0.079, -11.699], [-4.244, 0.028, -11.657], [-6.338, 1.52, -11.703], [-2.142, 1.516, -11.657], [-10.597, 1.452, -11.59], [-8.477, 4.508, -9.592], [0.005, 4.504, -9.581], [-4.243, 4.493, -9.539], [-6.368, 2.949, -9.552], [-2.116, 2.96, -9.525], [-10.606, 2.967, -9.513], [-8.488, 0.042, -7.441], [0.004, 0.044, -7.437], [-4.249, 0.055, -7.422], [-6.371, 1.499, -7.436], [-2.118, 1.493, -7.426], [-10.613, 1.492, -7.421], [-8.496, 4.501, -5.309], [-4.248, 4.501, -5.309], [-12.744, 4.501, -5.309], [-10.62, 2.953, -5.309], [-6.372, 2.953, -5.309], [-2.124, 2.953, -5.309], [-8.496, 0.047, -3.186], [-10.62, 1.5, -3.186], [-4.248, 0.047, -3.186], [-6.372, 1.5, -3.186], [-12.744, 0.047, -3.186], [-2.124, 1.5, -3.186], [-8.496, 4.501, -1.062], [-4.248, 4.501, -1.062], [-12.744, 4.501, -1.062], [-10.62, 2.953, -1.062], [-6.372, 2.953, -1.062], [-2.124, 2.953, -1.062], [-8.496, 0.047, 1.062], [-10.62, 1.5, 1.062], [-4.248, 0.047, 1.062], [-6.372, 1.5, 1.062], [-12.744, 0.047, 1.062], [-2.124, 1.5, 1.062], [-8.496, 4.501, 3.186], [-4.248, 4.501, 3.186], [-12.744, 4.501, 3.186], [-10.62, 2.953, 3.186], [-6.372, 2.953, 3.186], [-2.124, 2.953, 3.186], [-8.496, 0.047, 5.309], [-10.62, 1.5, 5.309], [-4.248, 0.047, 5.309], [-6.372, 1.5, 5.309], [-12.744, 0.047, 5.309], [-2.124, 1.5, 5.309], [-6.37, 2.964, 7.408], [-10.614, 2.971, 7.404], [-2.138, 2.964, 7.409], [-0.004, 4.5, 7.442], [-8.491, 4.511, 7.458], [-4.252, 4.514, 7.461], [-0.012, 0.091, 9.535], [-10.619, 1.502, 9.515], [-6.374, 1.496, 9.518], [-2.141, 1.508, 9.531], [-8.499, 0.062, 9.59], [-4.256, 0.051, 9.604], [-0.004, 4.502, 11.63], [-6.378, 2.918, 11.631], [-8.494, 4.493, 11.72], [-10.622, 2.939, 11.618], [-2.14, 2.942, 11.648], [-4.268, 4.502, 11.754], [0.059, 5.522, 14.041], [-8.831, 5.332, 14.227], [-4.006, 5.42, 14.254], [-6.505, 1.455, 14.049], [-2.138, 1.646, 14.166], [-10.528, 1.701, 14.169], [-8.304, 2.641, 16.12], [0.035, 1.559, 16.356], [-6.424, 5.181, 16.036], [-1.775, 4.118, 15.972], [-4.498, 2.623, 15.954], [-10.99, 4.136, 16.105], [-9.607, 2.76, 18.975], [-11.11, -0.129, 18.543], [-12.654, 3.059, 19.119], [-1.556, -0.112, 18.397], [-2.991, 2.814, 18.74], [-4.618, 0.064, 18.32], [-6.321, 3.066, 18.468], [-8.034, 0.044, 18.482], [-9.149, 1.651, 22.03], [-11.103, 5.298, 21.556], [-12.425, 2.125, 21.94], [-1.644, 4.872, 21.272], [-3.092, 1.647, 21.654], [-4.824, 4.421, 20.959], [-6.16, 1.309, 20.904], [-8.051, 4.46, 21.182]]}, "structure_relaxed_in_r2scan": {"lattice_angstrom": [[0.0, 6.001, 0.0], [-12.744, 0.0, 0.0], [0.923, 0.72, 42.574]], "species": ["In", "In", "In", "In", "In", "In", "In", "In", "In", "In", "In", "In", "In", "As", "As", "As", "In", "In", "In", "In", "In", "In", "P", "P", "P", "As", "As", "As", "In", "In", "In", "In", "In", "In", "P", "P", "P", "As", "As", "As", "In", "In", "In", "In", "P", "In", "P", "In", "P", "As", "As", "As", "In", "In", "In", "In", "P", "In", "P", "In", "P", "As", "As", "As", "In", "In", "In", "In", "P", "In", "P", "In", "P", "In", "In", "In", "As", "As", "As", "In", "P", "P", "P", "In", "In", "As", "In", "As", "In", "In", "As", "In", "In", "In", "In", "In", "In", "In", "In", "In", "In", "In", "In", "In", "In", "In", "In", "In", "In", "In", "In", "In", "In", "In", "In", "In", "In", "In", "In"], "cartesian_positions_angstrom": [[-7.599, 5.684, -18.963], [-1.549, 5.602, -18.534], [-9.007, 3.035, -18.425], [-2.874, 2.846, -18.572], [-5.918, 2.914, -18.846], [-12.249, 3.186, -18.514], [-4.644, 5.61, -18.201], [-9.074, 5.347, -16.337], [-12.201, 5.316, -16.342], [-6.939, 1.515, -16.458], [-1.317, 1.751, -16.338], [-10.698, 1.902, -16.212], [-4.071, 0.641, -15.529], [-4.24, 4.531, -13.887], [-8.478, 4.498, -13.855], [-0.004, 4.521, -13.832], [-6.343, 2.885, -13.923], [-2.138, 2.918, -13.791], [-10.616, 2.977, -13.609], [-8.45, 0.066, -11.731], [-0.012, 0.081, -11.706], [-4.252, 0.008, -11.692], [-6.341, 1.524, -11.709], [-2.144, 1.503, -11.648], [-10.602, 1.465, -11.587], [-8.478, 4.51, -9.591], [0.003, 4.505, -9.582], [-4.248, 4.498, -9.545], [-6.366, 2.948, -9.566], [-2.121, 2.96, -9.536], [-10.606, 2.97, -9.512], [-8.485, 0.039, -7.447], [0.002, 0.041, -7.444], [-4.249, 0.052, -7.43], [-6.371, 1.502, -7.434], [-2.12, 1.495, -7.424], [-10.613, 1.491, -7.416], [-8.496, 4.501, -5.309], [-4.248, 4.501, -5.309], [-12.744, 4.501, -5.309], [-10.62, 2.953, -5.309], [-6.372, 2.953, -5.309], [-2.124, 2.953, -5.309], [-8.496, 0.047, -3.186], [-10.62, 1.5, -3.186], [-4.248, 0.047, -3.186], [-6.372, 1.5, -3.186], [-12.744, 0.047, -3.186], [-2.124, 1.5, -3.186], [-8.496, 4.501, -1.062], [-4.248, 4.501, -1.062], [-12.744, 4.501, -1.062], [-10.62, 2.953, -1.062], [-6.372, 2.953, -1.062], [-2.124, 2.953, -1.062], [-8.496, 0.047, 1.062], [-10.62, 1.5, 1.062], [-4.248, 0.047, 1.062], [-6.372, 1.5, 1.062], [-12.744, 0.047, 1.062], [-2.124, 1.5, 1.062], [-8.496, 4.501, 3.186], [-4.248, 4.501, 3.186], [-12.744, 4.501, 3.186], [-10.62, 2.953, 3.186], [-6.372, 2.953, 3.186], [-2.124, 2.953, 3.186], [-8.496, 0.047, 5.309], [-10.62, 1.5, 5.309], [-4.248, 0.047, 5.309], [-6.372, 1.5, 5.309], [-12.744, 0.047, 5.309], [-2.124, 1.5, 5.309], [-6.369, 2.961, 7.422], [-10.614, 2.969, 7.419], [-2.139, 2.962, 7.423], [-0.006, 4.5, 7.438], [-8.491, 4.509, 7.45], [-4.252, 4.515, 7.461], [-0.009, 0.084, 9.541], [-10.619, 1.493, 9.519], [-6.37, 1.485, 9.522], [-2.14, 1.502, 9.537], [-8.497, 0.055, 9.59], [-4.251, 0.041, 9.62], [-0.007, 4.486, 11.625], [-6.378, 2.891, 11.655], [-8.489, 4.469, 11.699], [-10.625, 2.921, 11.641], [-2.141, 2.924, 11.669], [-4.274, 4.485, 11.767], [0.029, 5.458, 14.078], [-8.787, 5.32, 14.224], [-4.02, 5.398, 14.294], [-6.447, 1.426, 14.088], [-2.127, 1.596, 14.186], [-10.546, 1.658, 14.201], [-8.286, 2.549, 16.151], [0.078, 1.577, 16.371], [-6.446, 5.082, 16.035], [-1.79, 4.032, 16.057], [-4.526, 2.615, 16.021], [-10.92, 4.162, 16.144], [-9.695, 2.803, 19.031], [-11.101, -0.054, 18.485], [-12.716, 3.186, 19.083], [-1.545, -0.11, 18.326], [-2.997, 2.696, 18.808], [-4.614, 0.114, 18.237], [-6.357, 3.118, 18.535], [-8.015, 0.209, 18.374], [-9.172, 1.762, 22.067], [-11.037, 5.45, 21.471], [-12.584, 2.196, 21.882], [-1.606, 4.979, 21.263], [-3.174, 1.701, 21.747], [-4.737, 4.397, 20.832], [-6.194, 1.189, 20.808], [-7.99, 4.483, 21.002]]}}, {"contact_face": "(110)", "contact_strains_percent": [0.8, -2.0], "area_angstrom2": 102.0, "formula": "As28In107P24", "electron_barrier_eV": 0.06, "hole_barrier_eV": 0.69, "interface_energy_J_per_m2": 0.38, "k_mesh": [4, 2, 1], "largest_force_eV_per_angstrom": 0.042, "relaxation_settled": true, "thickest_mixed_layer_angstrom": 0.0, "contact_atoms": 54, "contact_atoms_over_3.6_angstrom_from_the_semiconductors": 33, "structure_from_the_learned_potential": {"lattice_angstrom": [[4.248, 6.001, 0.0], [-12.744, 6.001, 0.0], [-4.581, -1.503, 42.622]], "species": ["In", "In", "In", "In", "In", "In", "In", "In", "In", "In", "In", "In", "In", "In", "In", "In", "In", "In", "In", "As", "As", "In", "As", "In", "As", "In", "In", "In", "In", "P", "In", "P", "P", "In", "P", "As", "As", "As", "In", "In", "As", "In", "In", "In", "In", "P", "In", "P", "P", "In", "P", "As", "As", "As", "As", "In", "In", "In", "In", "In", "P", "In", "P", "In", "P", "In", "P", "As", "As", "As", "As", "In", "In", "In", "In", "In", "P", "In", "P", "In", "P", "In", "P", "As", "As", "As", "As", "In", "In", "In", "In", "In", "P", "In", "P", "In", "P", "In", "P", "In", "In", "In", "In", "As", "As", "As", "As", "P", "In", "P", "In", "P", "In", "P", "In", "In", "As", "In", "In", "As", "In", "As", "As", "In", "In", "In", "In", "In", "In", "In", "In", "In", "In", "In", "In", "In", "In", "In", "In", "In", "In", "In", "In", "In", "In", "In", "In", "In", "In", "In", "In", "In", "In", "In", "In", "In", "In", "In", "In"], "cartesian_positions_angstrom": [[-10.014, 7.862, -19.197], [-9.55, 10.864, -18.899], [-0.221, 5.814, -19.404], [-3.482, 6.44, -19.118], [-1.858, 1.72, -19.438], [-6.57, 6.83, -19.049], [-4.619, 2.668, -18.231], [-7.633, 3.614, -18.472], [-6.224, 10.855, -18.449], [0.214, 3.147, -17.743], [-7.642, 8.616, -16.822], [-8.099, 5.504, -16.225], [-3.093, 4.617, -16.57], [-2.544, 7.654, -16.255], [-2.201, 1.56, -16.275], [-8.471, 11.642, -16.183], [-10.416, 7.446, -16.224], [-0.207, 5.696, -16.184], [-5.355, 6.689, -15.739], [-4.279, 4.574, -13.938], [-8.479, 4.5, -13.795], [-6.311, 8.878, -13.866], [-8.45, 10.476, -13.802], [-2.108, 8.936, -13.741], [0.025, 4.51, -13.8], [-10.601, 8.938, -13.788], [-2.111, 2.969, -13.729], [-8.49, 6.078, -11.686], [-4.234, 6.057, -11.713], [-6.358, 7.506, -11.679], [0.02, 0.064, -11.691], [-2.099, 7.49, -11.644], [-10.612, 7.517, -11.657], [0.017, 6.044, -11.667], [-2.12, 1.496, -11.645], [-8.486, 4.508, -9.572], [-4.236, 4.499, -9.586], [-8.486, 10.506, -9.57], [-6.362, 8.959, -9.548], [-2.119, 8.962, -9.531], [0.008, 4.497, -9.547], [-10.609, 8.961, -9.526], [-2.115, 2.954, -9.521], [-8.489, 6.049, -7.431], [-4.248, 6.045, -7.439], [-6.366, 7.5, -7.436], [0.006, 0.045, -7.432], [-2.123, 7.497, -7.428], [-2.119, 1.491, -7.422], [0.0, 6.053, -7.424], [-10.614, 7.495, -7.426], [-8.496, 4.501, -5.309], [-4.248, 4.501, -5.309], [-8.496, 10.502, -5.309], [0.0, 4.501, -5.309], [-6.372, 8.954, -5.309], [-2.124, 8.954, -5.309], [-10.62, 8.954, -5.309], [-2.124, 2.953, -5.309], [-8.496, 6.048, -3.186], [-6.372, 7.501, -3.186], [-4.248, 6.048, -3.186], [-2.124, 7.501, -3.186], [0.0, 0.047, -3.186], [-10.62, 7.501, -3.186], [0.0, 6.048, -3.186], [-2.124, 1.5, -3.186], [-8.496, 4.501, -1.062], [-4.248, 4.501, -1.062], [-8.496, 10.502, -1.062], [0.0, 4.501, -1.062], [-6.372, 8.954, -1.062], [-2.124, 8.954, -1.062], [-10.62, 8.954, -1.062], [-2.124, 2.953, -1.062], [-8.496, 6.048, 1.062], [-6.372, 7.501, 1.062], [-4.248, 6.048, 1.062], [-2.124, 7.501, 1.062], [0.0, 0.047, 1.062], [-10.62, 7.501, 1.062], [0.0, 6.048, 1.062], [-2.124, 1.5, 1.062], [-8.496, 4.501, 3.186], [-4.248, 4.501, 3.186], [-8.496, 10.502, 3.186], [0.0, 4.501, 3.186], [-6.372, 8.954, 3.186], [-2.124, 8.954, 3.186], [-10.62, 8.954, 3.186], [-2.124, 2.953, 3.186], [-8.496, 6.048, 5.309], [-6.372, 7.501, 5.309], [-4.248, 6.048, 5.309], [-2.124, 7.501, 5.309], [0.0, 0.047, 5.309], [-10.62, 7.501, 5.309], [0.0, 6.048, 5.309], [-2.124, 1.5, 5.309], [-2.138, 8.953, 7.42], [-2.115, 2.959, 7.422], [-10.616, 8.978, 7.42], [-6.39, 8.954, 7.41], [-4.249, 4.476, 7.412], [-8.493, 10.526, 7.446], [0.004, 4.52, 7.475], [-8.518, 4.492, 7.449], [-10.622, 7.574, 9.594], [-4.243, 6.012, 9.529], [-2.136, 7.478, 9.531], [0.01, 6.07, 9.616], [-6.399, 7.409, 9.463], [0.002, 0.123, 9.534], [-2.128, 1.544, 9.577], [-8.566, 6.036, 9.581], [-2.149, 8.902, 11.65], [-0.006, 4.564, 11.807], [-2.091, 2.943, 11.743], [-10.619, 9.028, 11.727], [-8.437, 10.534, 11.605], [-6.406, 8.823, 11.559], [-4.257, 4.473, 11.662], [-8.565, 4.405, 11.667], [-4.593, 6.107, 13.702], [-0.047, 5.831, 14.157], [-10.078, 8.088, 14.415], [4.887, 5.89, 13.793], [-2.227, 7.713, 14.222], [-1.917, 1.53, 14.216], [-7.09, 7.489, 14.03], [-9.008, 5.246, 14.147], [-5.212, 3.92, 15.677], [-2.978, 5.901, 16.521], [-6.61, 6.469, 16.877], [-6.962, 9.752, 15.82], [0.186, 1.666, 16.443], [-3.895, 9.426, 16.366], [-10.116, 10.78, 15.737], [-0.238, 4.61, 16.947], [-9.58, 7.23, 17.346], [-2.914, 2.502, 16.878], [-0.904, 6.779, 18.992], [-5.678, 3.808, 18.728], [-8.943, 4.816, 19.478], [-11.79, 5.276, 18.274], [2.282, 6.088, 18.691], [-4.314, 7.641, 18.718], [-7.393, 8.388, 19.261], [1.678, 3.11, 19.197], [-1.538, 3.111, 19.498], [-3.716, 2.017, 21.48], [-3.351, 5.29, 20.471], [-6.39, 5.921, 20.963], [-9.428, 7.266, 21.581], [0.24, 1.509, 21.487], [-2.781, 8.59, 21.414], [-5.845, 8.918, 21.959], [-8.902, 10.43, 21.189], [0.367, 4.886, 21.542]]}, "structure_relaxed_in_r2scan": {"lattice_angstrom": [[4.248, 6.001, 0.0], [-12.744, 6.001, 0.0], [-4.667, -1.623, 42.993]], "species": ["In", "In", "In", "In", "In", "In", "In", "In", "In", "In", "In", "In", "In", "In", "In", "In", "In", "In", "In", "As", "As", "In", "As", "In", "As", "In", "In", "In", "In", "P", "In", "P", "P", "In", "P", "As", "As", "As", "In", "In", "As", "In", "In", "In", "In", "P", "In", "P", "P", "In", "P", "As", "As", "As", "As", "In", "In", "In", "In", "In", "P", "In", "P", "In", "P", "In", "P", "As", "As", "As", "As", "In", "In", "In", "In", "In", "P", "In", "P", "In", "P", "In", "P", "As", "As", "As", "As", "In", "In", "In", "In", "In", "P", "In", "P", "In", "P", "In", "P", "In", "In", "In", "In", "As", "As", "As", "As", "P", "In", "P", "In", "P", "In", "P", "In", "In", "As", "In", "In", "As", "In", "As", "As", "In", "In", "In", "In", "In", "In", "In", "In", "In", "In", "In", "In", "In", "In", "In", "In", "In", "In", "In", "In", "In", "In", "In", "In", "In", "In", "In", "In", "In", "In", "In", "In", "In", "In", "In", "In"], "cartesian_positions_angstrom": [[-9.846, 7.882, -19.258], [-9.417, 10.923, -19.074], [-0.304, 5.849, -19.602], [-3.495, 6.535, -19.12], [-1.923, 1.74, -19.6], [-6.643, 6.909, -19.112], [-4.661, 2.709, -18.297], [-7.684, 3.66, -18.579], [-6.243, 10.938, -18.288], [0.224, 3.159, -17.945], [-7.663, 8.604, -16.801], [-8.048, 5.486, -16.231], [-3.09, 4.611, -16.577], [-2.577, 7.682, -16.302], [-2.235, 1.615, -16.338], [-8.578, 11.673, -16.174], [-10.454, 7.441, -16.237], [-0.208, 5.666, -16.204], [-5.372, 6.671, -15.721], [-4.269, 4.566, -13.931], [-8.493, 4.495, -13.803], [-6.323, 8.859, -13.859], [-8.462, 10.457, -13.801], [-2.104, 8.931, -13.749], [0.018, 4.491, -13.799], [-10.613, 8.906, -13.784], [-2.116, 2.925, -13.725], [-8.481, 6.067, -11.69], [-4.234, 6.039, -11.713], [-6.353, 7.498, -11.661], [0.027, 0.04, -11.682], [-2.1, 7.476, -11.648], [-10.609, 7.499, -11.642], [0.017, 6.028, -11.672], [-2.111, 1.47, -11.623], [-8.485, 4.499, -9.572], [-4.237, 4.492, -9.579], [-8.484, 10.491, -9.558], [-6.358, 8.949, -9.544], [-2.116, 8.95, -9.542], [0.007, 4.489, -9.544], [-10.612, 8.951, -9.528], [-2.114, 2.944, -9.522], [-8.487, 6.038, -7.439], [-4.245, 6.038, -7.444], [-6.365, 7.496, -7.425], [0.008, 0.04, -7.435], [-2.122, 7.496, -7.425], [-2.119, 1.488, -7.413], [0.001, 6.045, -7.43], [-10.611, 7.491, -7.419], [-8.496, 4.501, -5.309], [-4.248, 4.501, -5.309], [-8.496, 10.502, -5.309], [0.0, 4.501, -5.309], [-6.372, 8.954, -5.309], [-2.124, 8.954, -5.309], [-10.62, 8.954, -5.309], [-2.124, 2.953, -5.309], [-8.496, 6.048, -3.186], [-6.372, 7.501, -3.186], [-4.248, 6.048, -3.186], [-2.124, 7.501, -3.186], [0.0, 0.047, -3.186], [-10.62, 7.501, -3.186], [0.0, 6.048, -3.186], [-2.124, 1.5, -3.186], [-8.496, 4.501, -1.062], [-4.248, 4.501, -1.062], [-8.496, 10.502, -1.062], [0.0, 4.501, -1.062], [-6.372, 8.954, -1.062], [-2.124, 8.954, -1.062], [-10.62, 8.954, -1.062], [-2.124, 2.953, -1.062], [-8.496, 6.048, 1.062], [-6.372, 7.501, 1.062], [-4.248, 6.048, 1.062], [-2.124, 7.501, 1.062], [0.0, 0.047, 1.062], [-10.62, 7.501, 1.062], [0.0, 6.048, 1.062], [-2.124, 1.5, 1.062], [-8.496, 4.501, 3.186], [-4.248, 4.501, 3.186], [-8.496, 10.502, 3.186], [0.0, 4.501, 3.186], [-6.372, 8.954, 3.186], [-2.124, 8.954, 3.186], [-10.62, 8.954, 3.186], [-2.124, 2.953, 3.186], [-8.496, 6.048, 5.309], [-6.372, 7.501, 5.309], [-4.248, 6.048, 5.309], [-2.124, 7.501, 5.309], [0.0, 0.047, 5.309], [-10.62, 7.501, 5.309], [0.0, 6.048, 5.309], [-2.124, 1.5, 5.309], [-2.137, 8.962, 7.416], [-2.122, 2.97, 7.412], [-10.621, 8.99, 7.411], [-6.383, 8.963, 7.402], [-4.253, 4.49, 7.411], [-8.49, 10.526, 7.432], [-0.004, 4.526, 7.46], [-8.513, 4.504, 7.445], [-10.623, 7.589, 9.56], [-4.238, 6.032, 9.527], [-2.132, 7.495, 9.512], [0.005, 6.065, 9.608], [-6.394, 7.426, 9.447], [0.007, 0.143, 9.502], [-2.136, 1.54, 9.535], [-8.565, 6.065, 9.565], [-2.172, 8.954, 11.609], [-0.02, 4.578, 11.8], [-2.096, 2.948, 11.687], [-10.64, 9.02, 11.719], [-8.475, 10.567, 11.578], [-6.432, 8.894, 11.509], [-4.258, 4.479, 11.641], [-8.578, 4.463, 11.666], [-4.538, 6.004, 13.776], [-0.025, 5.874, 14.152], [-9.986, 8.147, 14.389], [4.893, 5.891, 13.78], [-2.216, 7.751, 14.155], [-1.859, 1.531, 14.146], [-6.995, 7.482, 13.957], [-9.059, 5.281, 14.171], [-5.108, 3.782, 15.775], [-2.872, 5.89, 16.436], [-6.533, 6.468, 16.813], [-7.042, 9.682, 15.887], [0.349, 1.693, 16.385], [-3.92, 9.414, 16.321], [-10.191, 10.819, 15.774], [-0.221, 4.673, 17.067], [-9.523, 7.232, 17.522], [-2.689, 2.55, 16.849], [-0.892, 6.768, 19.273], [-5.954, 3.854, 18.76], [-9.026, 4.83, 19.65], [-11.772, 5.241, 18.336], [2.307, 6.053, 18.722], [-4.138, 7.546, 18.666], [-7.135, 8.402, 19.363], [1.621, 3.087, 19.342], [-1.554, 3.119, 19.603], [-3.638, 2.007, 21.732], [-3.499, 5.191, 20.586], [-6.505, 5.875, 21.11], [-9.494, 7.207, 21.74], [0.165, 1.42, 21.568], [-2.927, 8.55, 21.636], [-5.955, 8.923, 22.258], [-8.908, 10.339, 21.288], [0.477, 4.843, 21.82]]}}, {"contact_face": "(101)", "contact_strains_percent": [5.9, -6.6], "area_angstrom2": 76.5, "formula": "As21In80P18", "electron_barrier_eV": 0.14, "hole_barrier_eV": 0.61, "interface_energy_J_per_m2": 0.42, "k_mesh": [4, 2, 1], "largest_force_eV_per_angstrom": 0.075, "relaxation_settled": true, "thickest_mixed_layer_angstrom": 0.0, "contact_atoms": 41, "contact_atoms_over_3.6_angstrom_from_the_semiconductors": 30, "structure_from_the_learned_potential": {"lattice_angstrom": [[0.0, 6.001, 0.0], [-12.744, 0.0, 0.0], [1.352, -2.816, 42.627]], "species": ["In", "In", "In", "In", "In", "In", "In", "In", "In", "In", "In", "In", "As", "As", "As", "In", "In", "In", "In", "In", "In", "P", "P", "P", "As", "As", "As", "In", "In", "In", "In", "In", "In", "P", "P", "P", "As", "As", "As", "In", "In", "In", "In", "P", "In", "P", "In", "P", "As", "As", "As", "In", "In", "In", "In", "P", "In", "P", "In", "P", "As", "As", "As", "In", "In", "In", "In", "P", "In", "P", "In", "P", "In", "In", "In", "As", "As", "As", "P", "P", "In", "P", "In", "In", "In", "In", "As", "In", "As", "As", "In", "In", "In", "In", "In", "In", "In", "In", "In", "In", "In", "In", "In", "In", "In", "In", "In", "In", "In", "In", "In", "In", "In", "In", "In", "In", "In", "In", "In"], "cartesian_positions_angstrom": [[-6.706, 4.234, -18.226], [-2.151, 5.188, -18.288], [-8.499, 1.735, -18.399], [-10.278, 4.275, -18.019], [-0.282, 2.661, -18.163], [-3.959, 2.637, -18.284], [-4.507, 5.362, -16.366], [-12.572, 5.422, -16.344], [-6.184, 1.759, -16.327], [-10.721, 1.672, -16.303], [-8.387, 5.656, -16.135], [-2.183, 1.434, -16.18], [-4.218, 4.501, -13.85], [0.009, 4.486, -13.85], [-8.468, 4.51, -13.772], [-6.344, 2.938, -13.753], [-10.598, 2.936, -13.77], [-2.111, 2.914, -13.752], [-4.234, 0.059, -11.711], [0.014, 0.055, -11.717], [-8.482, 0.08, -11.656], [-6.354, 1.505, -11.644], [-10.608, 1.506, -11.653], [-2.109, 1.493, -11.639], [-4.232, 4.506, -9.582], [0.011, 4.508, -9.583], [-8.486, 4.496, -9.56], [-6.355, 2.963, -9.525], [-10.617, 2.959, -9.529], [-2.111, 2.96, -9.526], [-4.242, 0.044, -7.436], [0.003, 0.044, -7.436], [-8.492, 0.048, -7.428], [-6.365, 1.494, -7.426], [-10.616, 1.495, -7.426], [-2.119, 1.495, -7.426], [-8.496, 4.501, -5.309], [-4.248, 4.501, -5.309], [-12.744, 4.501, -5.309], [-10.62, 2.953, -5.309], [-6.372, 2.953, -5.309], [-2.124, 2.953, -5.309], [-8.496, 0.047, -3.186], [-10.62, 1.5, -3.186], [-4.248, 0.047, -3.186], [-6.372, 1.5, -3.186], [-12.744, 0.047, -3.186], [-2.124, 1.5, -3.186], [-8.496, 4.501, -1.062], [-4.248, 4.501, -1.062], [-12.744, 4.501, -1.062], [-10.62, 2.953, -1.062], [-6.372, 2.953, -1.062], [-2.124, 2.953, -1.062], [-8.496, 0.047, 1.062], [-10.62, 1.5, 1.062], [-4.248, 0.047, 1.062], [-6.372, 1.5, 1.062], [-12.744, 0.047, 1.062], [-2.124, 1.5, 1.062], [-8.496, 4.501, 3.186], [-4.248, 4.501, 3.186], [-12.744, 4.501, 3.186], [-10.62, 2.953, 3.186], [-6.372, 2.953, 3.186], [-2.124, 2.953, 3.186], [-8.496, 0.047, 5.309], [-10.62, 1.5, 5.309], [-4.248, 0.047, 5.309], [-6.372, 1.5, 5.309], [-12.744, 0.047, 5.309], [-2.124, 1.5, 5.309], [-6.38, 2.975, 7.394], [-2.114, 2.953, 7.427], [-10.636, 2.949, 7.434], [-4.24, 4.492, 7.427], [-8.514, 4.496, 7.432], [-0.0, 4.528, 7.484], [-6.388, 1.49, 9.478], [-2.167, 1.495, 9.56], [-4.293, 6.015, 9.556], [-10.595, 1.527, 9.595], [-8.49, 6.019, 9.563], [0.001, 0.106, 9.614], [-2.202, 3.013, 11.62], [-10.564, 3.008, 11.714], [-0.02, 4.492, 11.725], [-6.394, 2.815, 11.67], [-4.358, 4.537, 11.755], [-8.403, 4.557, 11.774], [-7.813, 0.621, 13.412], [-4.848, 0.561, 13.452], [-0.152, 5.8, 14.016], [-10.533, 1.503, 14.169], [-2.309, 1.76, 14.168], [-0.576, 3.073, 16.266], [-7.148, 2.987, 16.381], [-8.669, -0.08, 16.231], [-5.606, 5.787, 16.229], [-4.072, 2.997, 16.209], [-10.23, 3.196, 16.497], [-2.333, 5.704, 16.432], [-11.751, 5.958, 16.823], [-3.777, 4.405, 19.117], [-2.052, 1.546, 18.895], [-6.892, 4.265, 19.335], [-5.241, 1.414, 18.817], [-10.017, 4.469, 19.328], [-8.512, 1.419, 18.89], [-0.596, 4.405, 19.27], [-11.613, 1.668, 19.324], [-2.377, 3.609, 21.96], [-0.646, 0.506, 21.691], [-5.445, 3.501, 22.081], [-3.817, 0.632, 21.586], [-8.676, 3.338, 22.102], [-6.953, 0.624, 21.498], [-11.789, 3.562, 22.077], [-10.096, 0.424, 21.849]]}, "structure_relaxed_in_r2scan": {"lattice_angstrom": [[0.0, 6.001, 0.0], [-12.744, 0.0, 0.0], [1.405, -2.886, 42.515]], "species": ["In", "In", "In", "In", "In", "In", "In", "In", "In", "In", "In", "In", "As", "As", "As", "In", "In", "In", "In", "In", "In", "P", "P", "P", "As", "As", "As", "In", "In", "In", "In", "In", "In", "P", "P", "P", "As", "As", "As", "In", "In", "In", "In", "P", "In", "P", "In", "P", "As", "As", "As", "In", "In", "In", "In", "P", "In", "P", "In", "P", "As", "As", "As", "In", "In", "In", "In", "P", "In", "P", "In", "P", "In", "In", "In", "As", "As", "As", "P", "P", "In", "P", "In", "In", "In", "In", "As", "In", "As", "As", "In", "In", "In", "In", "In", "In", "In", "In", "In", "In", "In", "In", "In", "In", "In", "In", "In", "In", "In", "In", "In", "In", "In", "In", "In", "In", "In", "In", "In"], "cartesian_positions_angstrom": [[-6.673, 4.291, -18.233], [-2.181, 5.064, -18.231], [-8.479, 1.829, -18.424], [-10.289, 4.3, -18.022], [-0.248, 2.648, -18.217], [-4.005, 2.568, -18.319], [-4.493, 5.43, -16.337], [-12.594, 5.407, -16.352], [-6.263, 1.775, -16.348], [-10.718, 1.666, -16.342], [-8.405, 5.636, -16.17], [-2.119, 1.493, -16.251], [-4.212, 4.484, -13.847], [-0.002, 4.463, -13.85], [-8.472, 4.513, -13.788], [-6.347, 2.93, -13.76], [-10.595, 2.929, -13.788], [-2.116, 2.879, -13.768], [-4.232, 0.047, -11.718], [0.015, 0.042, -11.729], [-8.484, 0.075, -11.67], [-6.353, 1.495, -11.646], [-10.612, 1.497, -11.662], [-2.108, 1.479, -11.636], [-4.235, 4.499, -9.581], [0.01, 4.501, -9.584], [-8.488, 4.491, -9.568], [-6.356, 2.956, -9.533], [-10.619, 2.952, -9.541], [-2.111, 2.953, -9.534], [-4.24, 0.039, -7.444], [0.007, 0.038, -7.444], [-8.491, 0.041, -7.439], [-6.365, 1.491, -7.423], [-10.614, 1.493, -7.426], [-2.117, 1.492, -7.422], [-8.496, 4.501, -5.309], [-4.248, 4.501, -5.309], [-12.744, 4.501, -5.309], [-10.62, 2.953, -5.309], [-6.372, 2.953, -5.309], [-2.124, 2.953, -5.309], [-8.496, 0.047, -3.186], [-10.62, 1.5, -3.186], [-4.248, 0.047, -3.186], [-6.372, 1.5, -3.186], [-12.744, 0.047, -3.186], [-2.124, 1.5, -3.186], [-8.496, 4.501, -1.062], [-4.248, 4.501, -1.062], [-12.744, 4.501, -1.062], [-10.62, 2.953, -1.062], [-6.372, 2.953, -1.062], [-2.124, 2.953, -1.062], [-8.496, 0.047, 1.062], [-10.62, 1.5, 1.062], [-4.248, 0.047, 1.062], [-6.372, 1.5, 1.062], [-12.744, 0.047, 1.062], [-2.124, 1.5, 1.062], [-8.496, 4.501, 3.186], [-4.248, 4.501, 3.186], [-12.744, 4.501, 3.186], [-10.62, 2.953, 3.186], [-6.372, 2.953, 3.186], [-2.124, 2.953, 3.186], [-8.496, 0.047, 5.309], [-10.62, 1.5, 5.309], [-4.248, 0.047, 5.309], [-6.372, 1.5, 5.309], [-12.744, 0.047, 5.309], [-2.124, 1.5, 5.309], [-6.387, 2.988, 7.394], [-2.125, 2.959, 7.435], [-10.646, 2.964, 7.43], [-4.249, 4.505, 7.43], [-8.524, 4.509, 7.431], [-0.014, 4.536, 7.484], [-6.401, 1.506, 9.463], [-2.18, 1.512, 9.564], [-4.306, 6.026, 9.573], [-10.621, 1.55, 9.576], [-8.51, 6.04, 9.57], [-0.017, 0.115, 9.624], [-2.191, 3.002, 11.657], [-10.626, 3.039, 11.693], [-0.057, 4.562, 11.781], [-6.47, 2.878, 11.633], [-4.37, 4.521, 11.754], [-8.471, 4.617, 11.792], [-7.811, 0.752, 13.344], [-4.819, 0.501, 13.503], [-0.179, 5.868, 14.116], [-10.581, 1.63, 14.164], [-2.349, 1.847, 14.236], [-0.494, 3.086, 16.31], [-7.154, 2.939, 16.675], [-8.77, -0.019, 16.068], [-5.793, 5.692, 16.155], [-4.091, 3.053, 16.276], [-10.152, 3.301, 16.478], [-2.446, 5.631, 16.399], [-11.751, 5.986, 16.95], [-3.715, 4.233, 19.206], [-1.965, 1.447, 18.781], [-6.812, 4.271, 19.392], [-5.172, 1.182, 18.674], [-9.941, 4.282, 19.344], [-8.5, 1.142, 18.795], [-0.538, 4.3, 19.31], [-11.585, 1.668, 19.408], [-2.296, 3.549, 21.992], [-0.618, 0.398, 21.632], [-5.37, 3.546, 22.039], [-3.755, 0.738, 21.451], [-8.61, 3.315, 22.068], [-6.889, 0.761, 21.454], [-11.713, 3.467, 22.119], [-10.022, 0.343, 21.743]]}}], "notes_on_the_results": {"notes": ["at electron barriers under 0.10 eV the Fermi level is inside r²SCAN's own conduction band, whose electrons may hold the barrier up", "in cells 1, 2 and 3 the thin contact has sheared, changed its structure or lost its order, as most atoms in its middle have left its crystal's sites, and the interface energy includes what that gained", "the learned potential has this contact's own cell up to 4% from r²SCAN's, so its choice of cells, and the strain energy that the interface energy rests on, are less sure"]}, "run_times": ["structure search with the learned potential PET-MAD, 6 runs (71 to 159 atoms): 283 to 742 s each on 16 vCPUs (AMD EPYC, Intel Xeon).", "r²SCAN relaxation in our DFT code, 4 runs (119 to 159 atoms): 113 to 903 s each on 16 vCPUs (AMD EPYC, Intel Xeon).", "r²SCAN single point in our DFT code (150 atoms): 302 s on 60 vCPUs (Intel Xeon).", "r²SCAN single point in our DFT code, 2 runs (119 atoms): 157 to 255 s each on 16 vCPUs (AMD EPYC, Intel Xeon).", "r²SCAN single point in our DFT code (159 atoms): 220 s on 60 vCPUs (Intel Xeon)."]}